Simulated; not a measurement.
{"material": "amorphous SiO₂/largely crystalline HfO₂ with an oxide layer of 50% Ba and 50% Yb", "family": "dipole layers between amorphous silica and largely crystalline hafnia", "design": {"dopant": "Ba", "codopant": "Yb", "share": 50}, "added_cations_1e14_per_cm2": {"Ba": 3.63, "Yb": 3.63}, "method": "Learned potentials made this structure. NEP89 quenched the two films, and PET-MAD relaxed them, and then, with every mass set to 25 u, melted the middle of the stack at 5000 K, held it at 3200 K for 4.5 ps, cooled it to 1400 K in 9 ps and then to 100 K, and relaxed it. r²SCAN in VASP at 420 eV (PAW, Γ point, dipole correction) then relaxed it for up to 12 steps, towards 0.12 eV/Å. Atoms tagged 0 stayed where the potentials put them, and those tagged 2 moved as one body. A threshold shift is the vacuum step of a blank, which is the same stack with a layer of HfO₂, less this stack's. The learned potential is poor for open 4f shells, so it melted Lu in place of Yb, and only the DFT relaxation tells the two apart. There Yb is trivalent, with its 4f electrons held in the core, so their levels are left out of the gap. Our DFT code has no PAW file of Eu, Gd or Yb with 4f in the core, so VASP calculated these cells. The undoped ones are our DFT code's.", "check_against_measurements": "This method missed its check: for six elements, differences between mean shifts were 0.32 V off, where 0.25 was allowed and predicting no change gives 0.44. That supports a large change's direction, and not its size. The other quantities are unchecked. No measured shift was compared for Ba. No measured shift was compared for Yb.", "limits": "There is no silicon channel, gate metal or fixed charge, and the layer was put at the interface by hand. The potentials have no explicit long-range electrostatics. PET-MAD's energies favour large dipoles more than r²SCAN's do, so it probably exaggerates differences between layers. The slab's free faces can set its gap. The melt's height is fixed by an assumed volume for each oxide, which the added thickness mostly repeats.", "note": "This is one small glass. Its step scatters from glass to glass by 0.6 to 1.2 V, depending on the layer, so only the mean of many is a prediction. A state's shares are of its weight inside VASP's PAW spheres, and another division would give other shares.", "zero_of_the_shifts": "The blank only adds HfO₂ to HfO₂, which should shift nothing, yet its vacuum step lies 0.26 ± 0.05 V from that of the stack with no layer, for an unknown cause. So the zero of these shifts is unsure by about that much, and those from the blank were mostly more negative than the measured ones.", "threshold_shift_of_all_cells_V": {"mean": -0.922, "standard_error": 0.08, "cells": 127, "mean_from_the_stack_with_no_layer": -0.654}, "r2SCAN": {"vacuum_step_hafnia_less_silica_eV": -0.819, "slab_gap_eV": 4.048, "highest_filled_state_shares": {"O": 0.89, "Si": 0.0, "Hf": 0.06, "Yb": 0.04, "Ba": 0.0}, "lowest_empty_state_shares": {"O": 0.19, "Si": 0.0, "Hf": 0.81, "Yb": 0.0, "Ba": 0.0}, "threshold_shift_V": -0.73, "largest_force_left_eV_per_angstrom": 0.308, "dopants": {"Ba": {"effective_coordination_number": 5.67, "oxygen_bond_angstrom": 2.716, "share_of_its_oxygens_on_Si": 0.55, "share_of_its_oxygens_on_Hf": 0.55}, "Yb": {"effective_coordination_number": 5.24, "oxygen_bond_angstrom": 2.177, "share_of_its_oxygens_on_Si": 0.39, "share_of_its_oxygens_on_Hf": 0.7}}, "Si_O_Si_bridges": 41, "oxygens_on_one_Si": 14, "O_O_bonds": 0}, "structure_from_the_learned_potentials": {"cell_angstrom": [10.5, 10.5, 30.0], "elements": "O O Si O O O O O O O Si O O O Si Si O O Si Si O O Si Si O O Si O Si Si O Si Si Si Si Si O Si Si O Si O Si O O O O O Si O O O O O O Si O O O O O O O Si O O Si O O O O O Hf O O Hf O O O O O Hf Hf Hf O Hf O O O O Hf O O O Hf O O Hf Hf O O O O O O O Hf O O O Hf Hf Hf O O O O O O O O Hf O O O Hf Hf Hf O Hf O Hf O O Hf O O O O Hf Hf Hf O O O Yb Yb O Ba O Ba O Ba Yb O O O O Ba Yb O O", "tags": "010111010010110100001001011111000111000000000101000011110111110111111000211212212211112222212211112211211212211121122121221121121222211211221221111111111111111111", "positions_angstrom": [[8.918, 8.432, 8.619], [5.496, 0.367, 11.309], [9.775, 1.052, 7.385], [7.582, 9.769, 10.338], [7.984, 7.079, 10.781], [3.11, 6.101, 16.432], [4.837, 8.443, 8.217], [0.661, 0.571, 11.331], [6.283, 1.078, 8.833], [0.777, 1.049, 6.798], [3.961, 7.42, 16.019], [5.702, 6.305, 5.789], [1.11, 7.08, 11.876], [4.639, 6.72, 10.142], [7.134, 6.383, 6.661], [9.005, 6.889, 14.604], [3.78, 4.45, 5.534], [2.109, 9.531, 5.673], [1.842, 8.138, 6.514], [5.511, 2.351, 8.187], [4.644, 7.32, 14.543], [2.535, 3.349, 7.487], [4.111, 5.93, 6.184], [8.468, 3.333, 10.604], [6.579, 3.515, 7.964], [7.924, 7.573, 15.609], [0.342, 1.623, 10.19], [2.444, 4.319, 10.023], [7.572, 6.056, 11.973], [8.601, 8.502, 10.221], [4.159, 5.885, 7.808], [8.142, 3.76, 7.686], [2.794, 3.078, 9.056], [0.268, 8.283, 12.479], [1.559, 0.48, 12.678], [5.59, 2.318, 16.01], [8.94, 2.442, 7.086], [2.239, 0.499, 6.371], [9.228, 8.556, 7.028], [8.087, 7.658, 6.259], [5.133, 6.892, 8.651], [8.111, 5.044, 6.661], [3.501, 2.99, 6.223], [4.367, 2.756, 9.256], [4.866, 2.257, 6.713], [9.799, 8.811, 11.259], [2.849, 6.98, 5.865], [4.645, 1.333, 15.107], [3.508, 9.333, 8.546], [3.264, 0.193, 7.652], [6.653, 6.576, 8.203], [2.259, 8.384, 8.083], [4.424, 8.523, 12.278], [4.79, 2.276, 17.491], [3.184, 0.448, 12.348], [4.176, 9.936, 11.542], [0.204, 7.961, 6.571], [9.998, 2.842, 10.965], [7.572, 1.984, 10.81], [3.629, 5.858, 12.619], [6.13, 6.446, 12.523], [9.875, 8.054, 13.854], [8.663, 4.085, 9.197], [6.76, 0.645, 10.324], [3.443, 9.649, 10.116], [7.818, 4.462, 11.572], [4.682, 7.032, 12.968], [1.771, 1.93, 9.535], [5.304, 7.369, 16.971], [9.102, 10.183, 6.776], [2.8, 1.732, 5.44], [9.939, 0.973, 9.005], [10.42, 7.999, 24.133], [3.434, 0.213, 19.009], [5.092, 3.853, 15.58], [6.92, 2.752, 24.135], [1.675, 5.143, 20.835], [1.673, 4.045, 24.507], [3.42, 1.276, 22.746], [5.22, 7.862, 20.632], [10.419, 9.251, 22.549], [3.42, 2.75, 24.133], [6.942, 8.853, 16.985], [0.081, 8.79, 20.31], [2.59, 3.019, 18.569], [0.85, 3.048, 17.254], [8.67, 1.606, 24.56], [3.42, 6.527, 22.748], [6.921, 6.526, 22.747], [8.669, 9.295, 24.507], [8.671, 5.414, 23.035], [7.046, 7.822, 18.697], [10.421, 6.529, 22.744], [1.669, 1.604, 24.558], [1.547, 1.088, 19.364], [7.133, 2.063, 16.136], [1.72, 10.312, 20.942], [3.362, 3.81, 20.418], [3.42, 8.0, 24.135], [5.17, 1.604, 24.559], [8.698, 4.642, 20.671], [1.811, 7.818, 20.7], [10.42, 1.278, 22.747], [3.699, 5.19, 18.834], [8.489, 6.022, 13.31], [5.171, 6.854, 24.559], [3.679, 4.196, 17.007], [6.919, 9.25, 22.551], [10.419, 4.001, 22.553], [4.99, 2.633, 20.39], [5.194, 6.665, 19.014], [5.577, 1.07, 19.165], [6.922, 7.999, 24.134], [7.345, 0.005, 19.344], [0.079, 7.585, 18.641], [5.166, 4.045, 24.508], [8.667, 4.046, 24.509], [3.479, 7.851, 18.799], [6.92, 1.277, 22.748], [5.218, 10.394, 20.874], [8.673, 6.854, 24.56], [5.17, 0.164, 23.034], [0.479, 4.729, 18.501], [1.683, 2.551, 20.845], [3.42, 4.0, 22.549], [6.727, 3.966, 20.316], [6.955, 8.945, 20.461], [1.669, 0.164, 23.032], [5.1, 5.183, 20.927], [5.17, 5.414, 23.035], [5.17, 9.294, 24.508], [8.669, 0.165, 23.034], [6.92, 3.999, 22.551], [6.479, 5.114, 18.726], [3.457, 9.081, 20.409], [1.668, 9.295, 24.505], [8.743, 8.311, 20.848], [10.287, 2.328, 19.039], [3.42, 9.249, 22.55], [10.42, 2.75, 24.135], [0.096, 3.854, 20.372], [1.669, 5.415, 23.035], [1.669, 6.854, 24.56], [9.661, 2.802, 16.37], [8.497, 10.016, 16.801], [8.511, 1.444, 17.687], [1.832, 6.478, 19.03], [7.172, 2.451, 19.097], [9.884, 3.601, 14.022], [2.166, 3.635, 15.869], [8.745, 5.814, 17.775], [1.322, 1.744, 13.611], [3.609, 3.122, 13.434], [3.58, 0.271, 16.701], [5.556, 10.228, 17.434], [3.099, 8.798, 16.093], [1.535, 1.058, 17.187], [1.196, 9.475, 13.155], [0.347, 9.107, 16.449], [2.705, 6.186, 10.794], [9.901, 5.858, 15.43], [0.033, 10.268, 19.015]]}, "structure_after_r2SCAN": {"cell_angstrom": [10.5, 10.5, 30.0], "elements": "O O Si O O O O O O O Si O O O Si Si O O Si Si O O Si Si O O Si O Si Si O Si Si Si Si Si O Si Si O Si O Si O O O O O Si O O O O O O Si O O O O O O O Si O O Si O O O O O Hf O O Hf O O O O O Hf Hf Hf O Hf O O O O Hf O O O Hf O O Hf Hf O O O O O O O Hf O O O Hf Hf Hf O O O O O O O O Hf O O O Hf Hf Hf O Hf O Hf O O Hf O O O O Hf Hf Hf O O O Yb Yb O Ba O Ba O Ba Yb O O O O Ba Yb O O", "tags": "010111010010110100001001011111000111000000000101000011110111110111111000211212212211112222212211112211211212211121122121221121121222211211221221111111111111111111", "positions_angstrom": [[8.918, 8.432, 8.619], [5.564, 0.365, 11.314], [9.775, 1.052, 7.385], [7.622, 9.775, 10.321], [8.171, 7.072, 10.786], [3.878, 6.085, 16.591], [4.837, 8.443, 8.217], [0.77, 0.63, 11.344], [6.283, 1.078, 8.833], [0.777, 1.049, 6.798], [4.739, 7.389, 16.097], [5.702, 6.305, 5.789], [1.397, 7.437, 11.593], [4.705, 6.713, 10.151], [7.134, 6.383, 6.661], [9.424, 6.721, 14.532], [3.78, 4.45, 5.534], [2.109, 9.531, 5.673], [1.842, 8.138, 6.514], [5.511, 2.351, 8.187], [5.12, 7.224, 14.519], [2.535, 3.349, 7.487], [4.111, 5.93, 6.184], [8.528, 3.336, 10.61], [6.579, 3.515, 7.964], [8.674, 7.481, 15.748], [0.378, 1.619, 10.169], [2.438, 4.297, 10.032], [7.708, 6.06, 11.971], [8.672, 8.533, 10.233], [4.159, 5.885, 7.808], [8.142, 3.76, 7.686], [2.794, 3.078, 9.056], [0.452, 8.429, 12.389], [1.685, 0.606, 12.682], [6.433, 2.297, 15.779], [8.94, 2.442, 7.086], [2.239, 0.499, 6.371], [9.228, 8.556, 7.028], [8.087, 7.658, 6.259], [5.133, 6.892, 8.651], [8.111, 5.044, 6.661], [3.501, 2.99, 6.223], [4.367, 2.756, 9.256], [4.866, 2.257, 6.713], [9.827, 8.938, 11.298], [2.849, 6.98, 5.865], [5.404, 1.368, 14.906], [3.508, 9.333, 8.546], [3.264, 0.193, 7.652], [6.653, 6.576, 8.203], [2.259, 8.384, 8.083], [4.527, 8.534, 12.328], [5.733, 2.234, 17.312], [3.296, 0.461, 12.36], [4.255, 9.923, 11.547], [0.204, 7.961, 6.571], [10.057, 2.842, 10.93], [7.611, 1.997, 10.799], [3.731, 5.902, 12.684], [6.215, 6.411, 12.34], [10.286, 7.848, 13.754], [8.663, 4.085, 9.197], [6.805, 0.652, 10.314], [3.508, 9.644, 10.122], [7.926, 4.463, 11.595], [4.861, 7.026, 12.961], [1.786, 1.9, 9.468], [6.182, 7.331, 16.89], [9.102, 10.183, 6.776], [2.8, 1.732, 5.44], [9.939, 0.973, 9.005], [11.432, 7.875, 23.976], [4.377, 0.148, 18.842], [5.967, 3.86, 15.44], [7.932, 2.627, 23.979], [2.668, 5.052, 20.69], [2.685, 3.92, 24.35], [4.432, 1.152, 22.589], [6.165, 7.752, 20.596], [11.43, 9.126, 22.393], [4.432, 2.626, 23.977], [7.832, 8.868, 17.055], [1.082, 8.761, 20.134], [3.524, 2.943, 18.414], [1.758, 2.994, 17.091], [9.682, 1.481, 24.403], [4.432, 6.403, 22.591], [7.933, 6.402, 22.59], [9.68, 9.17, 24.351], [9.682, 5.29, 22.878], [7.969, 7.622, 18.688], [11.433, 6.404, 22.587], [2.681, 1.479, 24.401], [2.502, 1.029, 19.204], [7.996, 2.02, 15.832], [2.693, 10.236, 20.773], [4.321, 3.702, 20.288], [4.432, 7.876, 23.978], [6.182, 1.48, 24.402], [9.676, 4.513, 20.512], [2.792, 7.746, 20.547], [11.432, 1.153, 22.59], [4.685, 5.075, 18.77], [8.534, 6.069, 13.348], [6.183, 6.73, 24.403], [4.614, 4.132, 16.943], [7.931, 9.125, 22.394], [11.431, 3.877, 22.396], [5.936, 2.536, 20.17], [6.179, 6.531, 18.98], [6.45, 0.963, 18.929], [7.933, 7.875, 23.978], [8.118, -0.284, 18.866], [1.017, 7.514, 18.528], [6.178, 3.92, 24.351], [9.679, 3.922, 24.353], [4.509, 7.74, 18.73], [7.932, 1.153, 22.591], [6.237, 10.317, 20.694], [9.684, 6.729, 24.403], [6.182, 0.039, 22.878], [1.456, 4.654, 18.356], [2.664, 2.46, 20.694], [4.432, 3.876, 22.393], [7.698, 3.806, 20.164], [7.838, 8.874, 20.323], [2.681, 0.04, 22.875], [6.138, 5.069, 20.798], [6.182, 5.29, 22.878], [6.181, 9.17, 24.351], [9.681, 0.041, 22.878], [7.932, 3.875, 22.395], [7.42, 4.925, 18.584], [4.411, 8.978, 20.278], [2.68, 9.17, 24.349], [9.715, 8.61, 20.699], [11.25, 2.259, 18.925], [4.432, 9.124, 22.394], [11.432, 2.626, 23.979], [1.086, 3.781, 20.224], [2.681, 5.29, 22.878], [2.681, 6.73, 24.403], [10.488, 2.782, 16.394], [9.38, 9.98, 16.572], [9.483, 1.312, 17.6], [2.802, 6.402, 18.848], [8.141, 2.229, 19.004], [9.676, 3.221, 14.108], [3.116, 3.614, 15.788], [9.667, 5.697, 17.658], [1.519, 1.898, 13.584], [3.976, 3.146, 13.416], [4.414, 0.255, 16.514], [6.368, 10.2, 17.136], [3.861, 8.761, 16.17], [2.414, 1.028, 17.023], [1.246, 9.636, 13.222], [1.144, 8.983, 16.219], [2.817, 6.161, 10.812], [10.301, 5.533, 15.14], [0.978, 10.231, 18.836]]}, "run_times": ["melt and quench of 2 cells with the learned potential PET-MAD, 64 runs (162 atoms): 2,030 to 5,521 s each on 4 vCPUs (AMD EPYC, Intel Xeon).", "r²SCAN relaxation in VASP, 128 runs (162 atoms): 865 to 6,816 s each on 16 vCPUs (AMD EPYC, Intel Xeon).", "HSE06 single point in VASP, 4 runs (162 atoms): 1,138 to 2,024 s each on 16 vCPUs (AMD EPYC, Intel Xeon)."]}